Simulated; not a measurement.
{"formula": "BaCr2As2", "space_group": "I4/mmm", "property": "phonon-limited electrical resistivity", "method": {"name": "Harmonic phonons and their coupling to each spin's electrons by linear response in PBEsol, without spin–orbit coupling, and then the Boltzmann equation with the spins held in the ground state's order, whose result our own script scales to the converged plasma energies", "program": "dft", "known_error": "It leaves out magnons and disorder of the spins, and in our tests it gave 0.24 to 0.79 times the measured resistivities of seven magnets that are ordered at 300 K, and Fe's current a polarisation of 21%, against 77% measured in a film (arXiv:2412.20531)."}, "notes": ["The mesh of phonons stands for a supercell 12 Å wide.", "The resistivity that is given without an axis is the inverse of the conductivity's mean over directions, any mean free path is a mean too, and each plasma energy a root mean square.", "Magnons and disorder of the spins are left out. They add to the resistivity and mix the two spins' currents, the more so the nearer the ordering temperature is, which isn't calculated here.", "A magnet's phonons are interpolated plainly, with no correction from the mesh for the Fermi surface, which can put λ a fifth or more off.", "These numbers are for spins that are held in order, which can itself make directions differ. If the real crystal orders only below 300 K, or not at all, then at 300 K its current isn't polarised, and any disordered moments may scatter more than the phonons do.", "It's in PBEsol since the DFT code's linear response in r²SCAN doesn't take magnets.", "The remaining notes are on the crystal's structure and ground state.", "r²SCAN can give a metal moments that are too large, or that the real one lacks, and can choose the wrong order.", "r²SCAN's large moments on Cr made several metals' volumes over 5% too large in our tests."], "caution": "Some of these results are doubtful; see the notes after them.", "structure": {"cell": {"a": 4.177, "c": 12.958}, "sites": [["Ba", "2a", 0, 0, 0], ["Cr", "4d", 0, 0.5, 0.25], ["As", "4e", 0, 0, 0.3595]], "relaxed_in": "r²SCAN", "starting_structure": "a calculated one from the Materials Project"}, "values": {"resistivity_300K_microohm_cm": 67, "resistivity_by_axis_300K_microohm_cm": {"a": 47, "c": 440}, "current_weighted_mean_free_path_300K_nm": 3.1, "size_of_the_currents_spin_polarisation_percent": 0, "carriers_by_spin": {"each": {"plasma_energy_eV": 2.1, "states_at_fermi_level_per_eV_per_atom": 0.35, "electron_phonon_coupling_lambda": 0.53, "transport_electron_phonon_coupling": 0.52}}}, "measured": ["The measured Néel temperature is 580 K, by neutron diffraction, on a powder (Filsinger et al., arXiv:1701.03127, 2017).", "The measured resistivity is 136 μΩ cm, in the basal plane, at 300 K, by electrical transport measurement, on a single crystal (Filsinger et al., arXiv:1701.03127, 2017).", "A measured resistivity includes scattering by defects, and in a magnet by spins.", "Measured: resistivity 136 μΩ cm (ThCr2Si2 type tetragonal, single crystal, in the basal plane, 300 K, electrical transport)."], "ground_state": {"method": "r²SCAN", "program": "dft", "energy_above_hull_meV_per_atom": 0, "magnetic_order": "antiferromagnetic"}, "notes_on_the_results": {"notes": ["The values aren't for the structure given, but for the one to which it relaxes again in PBEsol, where its volume is 10.8% smaller and its cell's proportions change by 14%. The moments within its atoms' spheres are 40% below the ground state's.", "The two spins conduct alike along every direction, so the current isn't polarised.", "Any mean free path isn't scaled to the converged plasma energies, and its convergence wasn't checked. With an eighth of the points on the mesh for the Fermi surface, the resistivity differs by up to 2%. For any spin that carries much of the current, the full mesh's density of states is within 3% of the converged one. The phonons' own mesh wasn't refined. The phonons were calculated directly at none of the wavevectors that would double the magnetic cell, so an instability there could be missed.", "In PBEsol the crystal relaxed again to an a axis 8% shorter than the ground state's. So a difference from a value for the structure given may be partly the structure's."]}, "run_times": {"this_property": ["PBEsol single point, 2 runs (10 atoms, spin-polarised): 10 s (50 k-points) and 22 s (486 k-points) on 4 vCPUs (AMD EPYC).", "PBEsol relaxation, 2 runs (10 atoms, spin-polarised): 15 s (243 k-points, 9 steps) and 16 s (196 k-points, 4 steps) on 16 vCPUs.", "PBEsol DFPT electron–phonon coupling with its ground state and Boltzmann resistivity (10 atoms, 243 k-points, 9-point q-mesh, 4,608-point fine k- and q-mesh, spin-polarised): 34 min on 60 vCPUs (Intel Xeon).", "Together these used 34 vCPU-hours."]}}